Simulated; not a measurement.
{"formula": "Ti3Ni4Zn2", "space_group": "P-3m1", "property": "orbital make-up of the electronic states", "method": {"name": "r²SCAN, with Löwdin's projections of the states", "program": "our DFT code", "known_error": "In our tests on 61 crystals, our DFT code and VASP agreed within 0.05 eV on a centre and 1 point on a share nine times in ten, but another choice of orbitals often changes a share by 10 to 60% of itself, and typically moves a centre by 0.1 eV, or by 0.3 for an early metal's d and 0.7 for a metal's p."}, "notes": ["Our DFT code projects the states on free atoms' orbitals, made orthogonal by Löwdin's method, and our own script averages over energy, so counts and shares are approximate.", "A shell's centre is the mean energy of the middle 80% of its filled states, over all its element's atoms, and its marks are the means around their 10% and 90% points. Its count includes its share of the bonds, so a formally empty shell has one too.", "In our tests against measurement (in arXiv:1505.05245 and arXiv:2007.11150), r²SCAN put the d states of Zn and Cd 1.6 to 3.2 eV too high.", "Energies are from the Fermi level, and states are counted down to −12 eV, or −17 for Ti 3d and Zn 3d. A shell may have gaps between its marks, so its centre is a mean and needn't be a level. Weight in a distant band can pull a mark far out, and the centre too.", "Densities of states are of both spins, and are converged to about 5%, except beside narrow peaks and in dips. Those at the Fermi level are averaged over about 0.1 eV, so beside a steep edge they take in its tail.", "The rest of the states lies in shells that aren't named, such as most elements' outer s, or in no orbital, as between the atoms. Most metals' empty p shells aren't projected on, so their neighbours' counts and shares take in part of that weight."], "values": {"filled_shells": {"Ti 3d": {"electrons_per_atom": 3.1, "centre_eV": -2.14, "lower_mark_eV": -4.6, "upper_mark_eV": -0.3}, "Ni 3d": {"electrons_per_atom": 8.9, "centre_eV": -2.33, "lower_mark_eV": -3.5, "upper_mark_eV": -1.2}, "Zn 3d": {"electrons_per_atom": 9.9, "centre_eV": -7.28, "lower_mark_eV": -7.4, "upper_mark_eV": -7.0}}, "states_at_the_fermi_level_per_eV_per_atom": 0.7, "mean_states_per_eV_per_atom_in_ranges_from_the_fermi_level": {"−1.5 to 0 eV": 0.74, "−0.3 to 0 eV": 0.76, "0 to 0.3 eV": 0.77, "0 to 1.5 eV": 0.75}, "shares_at_the_fermi_level_percent": {"Ti 3d": 47, "Ni 3d": 38, "the rest": 15}, "states_at_the_fermi_level_per_eV_per_atom_of_its_element": {"Ti 3d": 0.98, "Ni 3d": 0.59, "Zn 3d": 0.011}}, "structure": {"cell": {"a": 4.12, "c": 7.793}, "sites": [["Ti", "1a", 0, 0, 0], ["Ti", "2d", "1/3", "2/3", 0.4151], ["Ni", "2c", 0, 0, 0.3369], ["Ni", "2d", "1/3", "2/3", 0.0948], ["Zn", "2d", "1/3", "2/3", 0.7784]], "relaxed_in": "r²SCAN", "starting_structure": "a calculated one from the Alexandria database"}, "ground_state": {"method": "r²SCAN", "program": "our DFT code", "energy_above_hull_meV_per_atom": 41, "magnetic_order": "none"}, "notes_on_the_results": {"notes": ["Within 1.5 eV of the Fermi level the density of states, per eV and atom and averaged over about 0.1 eV, is highest (1.48) at the lower end of that range. Within 1.5 eV of the Fermi level it is lowest (0.37) at −0.60 eV."]}, "run_times": {"this_property": ["Our DFT code, r²SCAN single point with density of states (9 atoms, 500 k-points, 2,916-point k-mesh for the density of states): 17 s on 16 vCPUs (AMD EPYC)."]}}